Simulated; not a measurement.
{"formula": "Ta4Mo3Mn", "space_group": "P4/mmm", "property": "relaxed structure and formation energy", "method": {"name": "r²SCAN", "program": "dft", "known_error": "On alloys and other crystals with few anions or none in our tests, it missed measured formation enthalpies by 0.05 eV per atom and volumes by 1.5% on average. Its competing phases and elements may have used any of our builds. Put on one zero, their energies agreed within 0.13 meV per atom in nine of ten, but about one magnetic run in fifty ended in another state."}, "notes": ["A learned potential took the relaxation's first steps, and DFT finished it. No distortion of lower symmetry was looked for, except any that an order of spins or orbitals brings, so the crystal may be unstable against one.", "The values with spin–orbit coupling rest on a further run, with no atom moved. All the others leave it out.", "The hull is built from a list of measured and predicted phases of these elements, in the same method. Most of those were relaxed by a learned potential and then loosely by DFT, which in a few left the potential's cell as it was.", "In our tests the cohesive energies of 22 transition metals missed by 0.4 eV per atom on average, and a compound carries its elements' errors in proportion.", "The states at the Fermi level are averaged over about 0.1 eV.", "A label such as Ta1 counts that element's sites, in the structure's order.", "The formation energy is relative to bcc Ta, bcc Mo and antiferromagnetic δ-Mn (lower in r²SCAN than its usual form).", "Our list of phases has no other structure of this formula, so none was compared."], "values": {"formation_energy_eV_per_atom": -0.148, "energy_above_hull_meV_per_atom": 34, "cohesive_energy_eV_per_atom": 6.64, "band_gap_eV": 0.0, "states_at_fermi_level_per_eV_per_atom": 0.55, "unenhanced_sommerfeld_coefficient_mJ_per_K2_per_mol_of_atoms": 1.3, "density_g_per_cm3": 13.8, "volume_Å3_per_atom": 16.05, "magnetic_order": "none", "formation_energy_with_spin_orbit_eV_per_atom": -0.157, "band_gap_with_spin_orbit_eV": 0.0, "states_at_fermi_level_with_spin_orbit_per_eV_per_atom": 0.55, "dimensions_of_bonding": 3, "is_polar": false, "nearest_neighbours_Å": {"Ta–Mn": 2.7, "Ta–Mo": 2.76}, "neighbours": {"Ta1": "8 Mo (4 at 2.76 and 4 at 2.78 Å) and 6 Ta (4 at 3.17, 1 at 3.24 and 1 at 3.26 Å)", "Ta2": "4 Mn at 2.70 Å, 4 Mo at 2.77 Å and 6 Ta (1 at 3.00, 4 at 3.17 and 1 at 3.24 Å)", "Mo1": "8 Ta at 2.78 Å and 6 Mo (4 at 3.17 and 2 at 3.25 Å)", "Mo2": "8 Ta (4 at 2.76 and 4 at 2.77 Å), 1 Mn at 3.12 Å and 5 Mo (4 at 3.17 and 1 at 3.25 Å)", "Mn": "8 Ta at 2.70 Å, 2 Mo at 3.12 Å and 4 Mn at 3.17 Å"}, "lowest_mixture_of_other_formulas": [{"formula": "TaMo", "space_group": "Pm-3m", "share_of_atoms": 0.75, "formation_energy_eV_per_atom": -0.199, "structure_is_from": "OQMD"}, {"formula": "TaMn", "space_group": "Pm-3m", "share_of_atoms": 0.25, "formation_energy_eV_per_atom": -0.131, "structure_is_by_analogy": true}], "energy_above_that_mixture_meV_per_atom": 34}, "structure": {"cell": {"a": 3.175, "c": 12.737}, "sites": [["Ta", "2g", 0, 0, 0.1281], ["Ta", "2g", 0, 0, 0.3822], ["Mo", "1c", 0.5, 0.5, 0], ["Mo", "2h", 0.5, 0.5, 0.2548], ["Mn", "1d", 0.5, 0.5, 0.5]], "relaxed_in": "r²SCAN", "before_relaxation": {"source": "a calculated one from the Alexandria database", "space_group": "P4/mmm", "cell": {"a": 3.193, "c": 12.794}, "sites": [["Ta", "2g", 0, 0, 0.1281], ["Ta", "2g", 0, 0, 0.3819], ["Mo", "1c", 0.5, 0.5, 0], ["Mo", "2h", 0.5, 0.5, 0.2552], ["Mn", "1d", 0.5, 0.5, 0.5]]}}, "notes_on_the_results": {"notes": ["This is the lowest state found from 11 collinear starts. With the two compared states relaxed and with the full k-points, this state lies 87 meV per Mn below parallel spins."]}, "run_times": {"relaxation_and_ground_state": ["The learned potential PET-OMat, first guess at the structure, which DFT may not use (8 atoms): 8 s on 4 vCPUs (AMD EPYC).", "r²SCAN single point, 3 runs (spin-polarised): from 14 s (8 atoms, 64 k-points) to 6.3 min (16 atoms, 128 k-points, light settings) on 4 vCPUs (AMD EPYC), summing to 7.0 min.", "r²SCAN relaxation, 3 runs (8 atoms, spin-polarised): from 9 s (288 k-points, 5 steps) to 13 s (256 k-points, 6 steps) on 16 vCPUs, summing to 35 s.", "r²SCAN single point, 10 runs: from 9 s (8 atoms, 256 k-points, spin-polarised, light settings) to 40 s (16 atoms, 128 k-points, spin-polarised, light settings) on 4 vCPUs (AMD EPYC), summing to 3.6 min.", "r²SCAN single point, 3 runs (spin-polarised, light settings): from 13 s (16 atoms, 128 k-points) to 40 s (32 atoms, 64 k-points) on 16 vCPUs (AMD EPYC), summing to 66 s.", "r²SCAN single point with band energies (8 atoms, 324 k-points, bands at 198 k-points): 8 s on 16 vCPUs (AMD EPYC).", "r²SCAN single point with density of states (8 atoms, 243 k-points, 1,944-point k-mesh for the density of states): 17 s on 4 vCPUs (AMD EPYC).", "r²SCAN+SOC single point with density of states (8 atoms, 243 k-points, 1,944-point k-mesh for the density of states): 20 s on 16 vCPUs (AMD EPYC).", "Together these used 79 vCPU-minutes."]}}